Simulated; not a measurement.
{"formula": "Sr3Pu2HfAs6", "space_group": "C2/m", "property": "electric field gradients and quadrupole couplings", "method": {"name": "r²SCAN+rVV10", "program": "dft", "known_error": "In our tests on 74 crystals, none a known magnet or with a U, 83 quadrupole couplings lay typically 10% from the measured ones, but small ones can be far off, and in four salts with nearly degenerate d orbitals Fe's Mössbauer splittings were mostly 1.6 to 3 times too large."}, "notes": ["The gradients are for atoms at rest. Vzz is the tensor's principal value of largest size. A coupling is the size of eQVzz/h, for the isotope's tabulated quadrupole moment Q (Stone, IAEA, INDC(NDS)-0833, 2021). A site's number counts its element's sites in the structure's order.", "Spin–orbit coupling is left out, which can move the gradients at and beside Pu and Hf. In our tests it moved some heavy elements' by next to nothing, and Bi's in Bi₂Se₃ by over half.", "The remaining notes are on the crystal's structure and ground state.", "A partly filled 5f shell has several states in r²SCAN, and a calculation can end in one that is up to 0.1 eV per atom above the lowest, with another gap and another ranking of the magnetic orders.", "The ground state's band edges weren't searched for again with spin–orbit coupling, so its gap with that may be too wide. The ground state's two gaps alone don't show whether spin–orbit coupling has inverted the bands.", "r²SCAN+rVV10 can choose the wrong magnetic order, or give one to a crystal that really has none."], "caution": "The crystal's structure or ground state is in some doubt; see the notes after the results.", "structure": {"cell": {"a": 7.214, "b": 12.567, "c": 7.458, "beta": 109.06}, "sites": [["Sr", "2a", 0, 0, 0], ["Sr", "4g", 0, 0.3311, 0], ["Pu", "4h", 0, 0.1659, 0.5], ["Hf", "2d", 0, 0.5, 0.5], ["As", "4i", 0.2511, 0, 0.7167], ["As", "8j", 0.2323, 0.3396, 0.7151]], "relaxed_in": "r²SCAN+rVV10", "starting_structure": "a calculated one from the Alexandria database"}, "values": {"sites": {"Sr1": {"Vzz_1e21_V_per_m2": 2.44, "asymmetry": 0.67, "isotope": "87Sr", "quadrupole_coupling_size_MHz": 18.0, "highest_NQR_line_MHz": 2.89}, "Sr2": {"Vzz_1e21_V_per_m2": -1.82, "asymmetry": 0.44, "isotope": "87Sr", "quadrupole_coupling_size_MHz": 13.4, "highest_NQR_line_MHz": 2.21}, "Pu": {"Vzz_1e21_V_per_m2": null}, "Hf": {"Vzz_1e21_V_per_m2": -0.83, "asymmetry": 0.46, "isotope": "177Hf", "quadrupole_coupling_size_MHz": 67.8, "highest_NQR_line_MHz": 14.2}, "As1": {"Vzz_1e21_V_per_m2": -3.02, "asymmetry": 0.73, "Vzz_axis": "along b", "isotope": "75As", "quadrupole_coupling_size_MHz": 22.7, "highest_NQR_line_MHz": 12.3}, "As2": {"Vzz_1e21_V_per_m2": 2.3, "asymmetry": 0.5, "Vzz_axis": "towards a neighbouring Hf", "isotope": "75As", "quadrupole_coupling_size_MHz": 17.3, "highest_NQR_line_MHz": 9.0}}}, "ground_state": {"method": "r²SCAN+rVV10", "program": "dft", "energy_above_hull_meV_per_atom": 6, "magnetic_order": "antiferromagnetic"}, "notes_on_the_results": {"notes": ["In 10²¹ V/m², Vzz comes out as −14.0 (asymmetry 0.31) at Pu. That isn't given as a value, since the f shell may be partly filled, and this calculation can't be relied on for which of its orbitals are filled.", "By Löwdin's projections, As1's p orbital along the axis of Vzz holds 1.29 electrons, and the two across it 1.27 each on average; As2's p orbital along the axis of Vzz holds 1.28 electrons, and the two across it 1.27 each on average. These counts move charge from anions to cations, so they compare only between sites with like neighbours, and to about 0.03 electron. In our tests an imbalance of under 0.2 electron followed the gradient poorly.", "The gradients are those of the magnetic state, whose order, uneven filling of the orbitals or slight distortion can give a site a gradient or an asymmetry that the structure's symmetry forbids. Where it makes a site's atoms differ, the largest is given. Vzz runs from +1.48 to +2.30 at As2. An NQR line leaves out the hyperfine field of that order, which would split it.", "The remaining notes are on the crystal's structure and ground state.", "The ground state's moments on plutonium are the spins alone, without the orbital moments that spin–orbit coupling brings. The real moments on plutonium, and their order, may be quite different, or they may vanish.", "In its magnetic order, a distortion strains the crystal by up to 0.4%, which is averaged out in the structure that is given.", "In r²SCAN+rVV10, a gap as narrow as this crystal's is often half the real one, or less."]}, "run_times": {"this_property": ["r²SCAN+rVV10 single point with electric field gradients (24 atoms, 144 k-points, spin-polarised): 10 min on 16 vCPUs (Intel Xeon).", "r²SCAN+rVV10 single point (24 atoms, 144 k-points, spin-polarised): 10 min on 16 vCPUs (Intel Xeon).", "Together these used 5.4 vCPU-hours."]}}